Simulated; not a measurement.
{"formula": "BaPdCuGa2", "space_group": "P4/nmm", "property": "relaxed structure and formation energy", "method": {"name": "r²SCAN", "program": "dft", "known_error": "On alloys and other crystals with few anions or none in our tests, it missed measured formation enthalpies by 0.05 eV per atom and volumes by 1.5% on average. Its competing phases and elements may have used any of our builds. Put on one zero, their energies agreed within 0.13 meV per atom in nine of ten, but about one magnetic run in fifty ended in another state."}, "notes": ["A learned potential took the relaxation's first steps, and DFT finished it. No distortion of lower symmetry was looked for, except any that an order of spins or orbitals brings, so the crystal may be unstable against one.", "The hull is built from a list of measured and predicted phases of these elements, in the same method. Most of those were relaxed by a learned potential and then loosely by DFT, which in a few left the potential's cell as it was.", "In our tests the cohesive energies of 22 transition metals missed by 0.4 eV per atom on average, and a compound carries its elements' errors in proportion.", "The states at the Fermi level are averaged over about 0.1 eV.", "A label such as Ga1 counts that element's sites, in the structure's order.", "The formation energy is relative to bcc Ba, fcc Pd (ferromagnetic in r²SCAN, unlike the real metal; the moments lower that metal by about 10 meV per Pd atom), fcc Cu and α-Ga.", "Our list of phases has no other structure of this formula, so none was compared."], "structure": {"origin_choice": 2, "cell": {"a": 4.369, "c": 11.095}, "sites": [["Ba", "2c", 0.25, 0.25, 0.253], ["Pd", "2a", 0.75, 0.25, 0], ["Cu", "2c", 0.25, 0.25, 0.6131], ["Ga", "2b", 0.75, 0.25, 0.5], ["Ga", "2c", 0.25, 0.25, 0.8863]], "relaxed_in": "r²SCAN", "before_relaxation": {"source": "a calculated one from the Open Quantum Materials Database", "space_group": "P4/nmm", "origin_choice": 2, "cell": {"a": 4.497, "c": 10.588}, "sites": [["Ba", "2c", 0.25, 0.25, 0.2497], ["Pd", "2a", 0.75, 0.25, 0], ["Cu", "2c", 0.25, 0.25, 0.6241], ["Ga", "2b", 0.75, 0.25, 0.5], ["Ga", "2c", 0.25, 0.25, 0.8825]]}}, "values": {"formation_energy_eV_per_atom": -0.471, "energy_above_hull_meV_per_atom": 71, "cohesive_energy_eV_per_atom": 3.61, "band_gap_eV": 0.0, "states_at_fermi_level_per_eV_per_atom": 0.47, "unenhanced_sommerfeld_coefficient_mJ_per_K2_per_mol_of_atoms": 1.1, "density_g_per_cm3": 7.01, "volume_Å3_per_atom": 21.18, "magnetic_order": "none", "dimensions_of_bonding": 3, "is_polar": false, "nearest_neighbours_Å": {"Cu–Ga": 2.52, "Pd–Ga": 2.52, "Ba–Cu": 3.43}, "neighbours": {"Ba": "4 Cu at 3.43 Å, 8 Ga (4 at 3.45 and 4 at 3.50 Å) and 4 Pd at 3.56 Å", "Pd": "4 Ga at 2.52 Å, 4 Pd at 3.09 Å and 4 Ba at 3.56 Å [distorted cuboctahedron]", "Cu": "5 Ga (4 at 2.52 and 1 at 3.03 Å) and 4 Ba at 3.43 Å", "Ga1": "4 Cu at 2.52 Å, 4 Ga at 3.09 Å and 4 Ba at 3.50 Å", "Ga2": "4 Pd at 2.52 Å, 1 Cu at 3.03 Å and 4 Ba at 3.45 Å"}, "shortest_distances_of_other_pairs_Å": {"Cu–Cu": 3.98}, "lowest_mixture_of_other_formulas": [{"formula": "BaPd2Ga2", "space_group": "P2_1/c", "share_of_atoms": 0.5, "formation_energy_eV_per_atom": -0.739, "structure_is_by_analogy": true}, {"formula": "BaGa2", "space_group": "P6/mmm", "share_of_atoms": 0.3, "formation_energy_eV_per_atom": -0.577, "structure_is_from": "the Materials Project"}, {"formula": "Cu", "share_of_atoms": 0.2}], "energy_above_that_mixture_meV_per_atom": 71}, "notes_on_the_results": {"notes": ["No lower state came from starting with parallel spins."]}, "run_times": {"relaxation_and_ground_state": ["The learned potential PET-MAD, first guess at the structure, which DFT may not use (10 atoms): 11 s on 4 vCPUs (Intel Xeon).", "r²SCAN single point, 5 runs (10 atoms): from 13 s (75 k-points, spin-polarised) to 21 s (144 k-points, spin-polarised, light settings) on 4 vCPUs (AMD EPYC), summing to 87 s.", "r²SCAN relaxation, 2 runs (10 atoms): 14 s (196 k-points, 7 steps) and 15 s (384 k-points, 6 steps) on 16 vCPUs (AMD EPYC).", "r²SCAN single point with band energies (10 atoms, 200 k-points, bands at 121 k-points): 20 s on 16 vCPUs (AMD EPYC).", "Together these used 20 vCPU-minutes."]}}